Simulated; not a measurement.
{"formula": "BaLa2PtO5", "space_group": "P4/mbm", "property": "point defect", "of": {"defect": "Y on Ba's site"}, "method": {"name": "r²SCAN supercell at one k-point, searched from several starting structures in PBEsol, relaxed in VASP, given its energies by single points in our DFT code, corrected for its size, and set against HSE06's band edges", "program": "VASP 6.6.1 for the supercells' structures, with our DFT code for their energies, our DFT code for the band edges and the permittivity, and pydefect 0.10.1 for the correction", "known_error": "Twenty donors' levels were 0.15 eV from measured ones on average, but the seven deeper than 0.1 eV were 0.4 off and the worst 1.4; formation energies were 0.5 eV off for Schottky and Frenkel pairs, nearly all in halides, and a like calculation of neutral oxygen vacancies was 0.8 eV off. All those tests but the oxygen vacancies' had VASP's energies for the supercells, and not our DFT code's. The cells weren't relaxed again in our DFT code, which would usually change the energies only slightly. A capture's relaxation and emission peak are more sensitive to that."}, "notes": ["Charges from +1 to −1 were calculated, in a supercell of 72 atoms whose images lie 11.4 Å apart. There, at one mean-value k-point, away from Γ, VASP relaxed 13 defect structures with PBEsol, and then, with r²SCAN, the best at each charge that the defect held. A relaxation stops, often at its first step in the second functional, once it is predicted to gain under 4 meV more in the first or 8 meV in the second, and that gain is counted. One that runs out of steps may have up to 50 meV left. The size correction (after Kumagai and Oba) uses a static permittivity of 27 to 31 by axis.", "O₂ is taken as no richer than at 1000 K and 1 bar, and all else is at 0 K.", "The remaining notes are on the crystal's structure and ground state.", "In our tests on compounds of Rh, Ir, Pd, Pt or Au with oxygen or a halogen, the gap in r²SCAN was typically 30 to 50% narrower than HSE06's, which may itself be too wide.", "With spin–orbit coupling a gap in r²SCAN is usually too narrow, so it needn't be nearer the real one than the gap without."], "caution": "Some of these results are doubtful; see the notes after them.", "structure": {"cell": {"a": 6.908, "c": 5.945}, "sites": [["Ba", "2a", 0, 0, 0], ["La", "4h", 0.1753, 0.6753, 0.5], ["Pt", "2d", 0, 0.5, 0], ["O", "2b", 0, 0, 0.5], ["O", "8k", 0.3586, 0.8586, 0.2464]], "relaxed_in": "r²SCAN", "starting_structure": "a measured one from the Crystallography Open Database"}, "values": {"host_band_gap_eV": 3.67, "stable_charges": [1, 0, -1], "transition_levels": [{"charges": "+1/0", "above_valence_band_eV": 2.8, "below_conduction_band_eV": 0.87, "kind": "electron localised at the defect"}, {"charges": "0/-1", "above_valence_band_eV": null, "below_conduction_band_eV": null}], "formation_energy_with_fermi_level_at_valence_band_top_eV": {"+1": 1.21, "0": 4.01, "-1": 7.09}, "formation_energy_with_fermi_level_in_mid_gap_eV": 3.04, "growth_for_these_energies": {"favours_the_defect": "most", "chemical_potentials_from_elements_at_0_K_eV": {"Y": -7.47, "Ba": -4.71}, "in_equilibrium_with": ["elemental Pt", "solid La₄PtO₇ (structure by analogy)", "solid Y₂O₃ from the Materials Project"]}, "unpaired_electrons": {"+1": 0, "0": 1, "-1": 0}, "capture_of_a_carrier": {"charge_before": 0, "captures": "hole", "zero_phonon_line_eV": 2.8, "relaxation_energy_eV": 1.15, "mean_phonon_energy_meV": 63, "huang_rhys_factor": 18.3, "classical_barrier_to_nonradiative_capture_eV": 0.59, "emission_peak_if_radiative_eV": 1.65, "emission_width_at_300_K_eV": 0.69}}, "ground_state": {"method": "r²SCAN", "program": "our DFT code", "energy_above_hull_meV_per_atom": 0, "magnetic_order": "none"}, "notes_on_the_results": {"notes": ["Aligned by the mean electrostatic potential, HSE06's valence-band top lies 0.78 eV below r²SCAN's, and its conduction-band bottom 0.19 eV above r²SCAN's, whose gap is 2.70 eV with the supercell's settings. These values leave out spin–orbit coupling, which narrows the ground state's gap by 0.14 eV. Unless it is said below, a deep level stays put while those edges move, so its depth changes by that edge's shift.", "The formation energies and levels are from single points in our DFT code with r²SCAN, at the same k-point, on the structures that VASP relaxed: the perfect cell's and the defect's at charges of +1, 0 and −1, and also as the trapped electron distorts it. The elements' energies are our DFT code's too, as the chemical potentials are. The structures, the spins, the orbitals that decide which states count and the relaxation that follows a capture are VASP's. So are r²SCAN's own gap and band edges above, and the energy by which the perfect crystal traps a carrier, which therefore compares only roughly with the energies here.", "At the level (+1/0) the electron is localised on a single Pt (one with 4 O neighbours). Its energy is taken from the orbital that it fills, in the distorted cell with that orbital empty, since r²SCAN would spread it out, and moves with the conduction-band bottom from r²SCAN to HSE06. The level (0/−1) isn't settled, since if the localised electron comes out too deep, it comes out too near the conduction band. The crossing (+1/−1) doesn't depend on that, and lies 2.94 eV above the valence-band top.", "At a charge of +1, it has 5 O at 2.19 to 2.37 Å and 4 Pt at 3.44 to 3.47 Å, where Ba had 10 O at 2.97 to 3.04 Å and 4 Pt at 3.45 Å (of which 5 O are now 3.54 to 3.86 Å away), and lies 0.8 Å off the site. At a charge of −1, it has 5 O at 2.17 to 2.78 Å and 2 Pt at 2.81 to 2.94 Å, where Ba had 10 O at 2.97 to 3.04 Å and 4 Pt at 3.45 Å (of which 2 Pt are now 4.06 to 4.25 Å away and 5 O are now 3.63 to 3.96 Å away), and lies 1.0 Å off the site, and one O atom has moved 0.8 Å off its site. At a charge of 0 the defect has the localised electron. 56% of its orbital is on one Pt, with 21% in all on two O nearby. The Pt's 4 bonds to O, of 2.03 Å, lengthen by between 0.07 and 0.18 Å.", "At a charge of 0 the defect can capture a hole from the valence-band top, which frees 2.80 eV. The atoms then move, by 2.9 amu^½ Å in mass-weighted distance, and give 1.15 eV to phonons, so the emission peaks at 1.65 eV. Of that relaxation, 0.25 eV is the correction for the cell's size, mostly for the ions' polarisation beyond it. The motion and its forces are only those within the cell. By the forces that set off that motion, the phonons' mean energy is 63 meV, and so the Huang–Rhys factor is 18. That makes the band 0.63 eV wide at half its height in the cold, and 0.69 eV at 300 K. The two states' parabolas cross 0.59 eV up, which is the classical barrier to capture without light. Any error in HSE06's gap passes into these energies. Stiff modes rule the phonons' mean energy, so the Huang–Rhys factor is a lower bound. The hole is taken from its band's edge, though by this method it first traps itself in this crystal, by 0.37 eV, which would lower the zero-phonon line by as much. In our tests in GaN, this method's emission peaks were 0.15 to 0.9 eV too low.", "Much of the conduction-band bottom lies on La, whose 4f levels r²SCAN misplaces, so the defect's levels are less sure than usual.", "By this method an electron also traps itself in the perfect crystal, by 0.69 eV, so no more than the rest of its depth binds it to the defect.", "These numbers aren't settled, and are only for information. Counted from the valence-band top, the runs put the level (0/−1) at 3.08 eV.", "The charge 0 is stable by only 0.14 eV, which is within this method's error, so it may not be stable at all. Only the nearest neighbours are listed, so longer bonds may be left out. Where Y has a partly filled d shell, its levels are less sure, since r²SCAN misplaces such a shell. In such a compound of Pt, HSE06's gap may be too wide as well as too narrow, and the levels' depths err with it. The edges' error also passes into the formation energies of charged states, and of those with a shallow or localised carrier."]}, "run_times": {"this_property": ["Our DFT code, r²SCAN single point, 6 runs: from 10 s (18 atoms, 36 k-points) to 2.2 min (72 atoms, 1 k-point, spin-polarised) on 4 vCPUs, summing to 6.9 min.", "Our DFT code, HSE06 single point with band energies (18 atoms, 36 k-points, bands at 4 k-points): 2.1 min on 16 vCPUs (AMD EPYC).", "Our DFT code, r²SCAN single point with band energies, 2 runs (18 atoms, 5×5×5 k-mesh): 15 s (bands at 4 k-points) and 19 s (bands at 14 k-points) on 4 vCPUs.", "Our DFT code, r²SCAN DFPT Γ-point phonons, permittivity and Born charges with their ground state (18 atoms, 36 k-points, further k-points of its own for the field's response): 43 s on 16 vCPUs (AMD EPYC).", "pydefect, finite-size charge corrections, 19 runs: 2 to 4 s each on 4 vCPUs, summing to 46 s.", "Its runs, timed or not, include those on the perfect crystal, and any on an element, but not those behind its hull of competing phases."]}}